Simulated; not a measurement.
{"guest": "Cu", "face": "Mo₃Si(110)", "about": "Cu in place of Si, from the face inwards. That bears on whether it gathers at the face of a growing film of Mo3Si, or is buried in it. The face was cut from the crystal with a = 4.89 Å, with Si outermost.", "method": "Plane-wave PAW DFT in VASP 6.6.1, with its usual datasets at 450 eV. rev-vdW-DF2 made the structures, from the proposals of the learned potential PET-MAD. RPBE, BEEF-vdW and r²SCAN+rVV10 are single points on those, with all lengths scaled to each one's own lattice. The face is an ideal one, in a small cell with no other defect, and energies are electronic unless they say otherwise. The slab is Mo36Si16, 10.1 Å thick with its lowest 16 atoms held, in a cell of 0.68 nm² by 23.9 Å. Its k-mesh is 3×3 for structures and 4×4 shifted for energies, which are extrapolated from a Gaussian smearing of 0.2 eV, and have a dipole correction. The slab's runs have no spin, and each state was tested for a magnet from one start in rev-vdW-DF2. Against rev-vdW-DF2's, lengths are +0.8% in RPBE, +0.4% in BEEF-vdW, -0.2% in r²SCAN+rVV10. The guest is counted from solid Cu, and the atom that it replaces from solid Si, which needn't be in equilibrium with this compound.", "search": "One Si atom was replaced in each of 2 of its planes. At each site, PET-MAD relaxed 32 starts up to 1.5 Å off the site, and DFT the lowest one or two that stayed within 2.4 Å of it and left the other atoms on theirs. Any structure in which whole planes of the film had slid was set aside, even if lower, since these values are for the unfaulted film. The guest may be lower between the atoms, on top of the face, or where a neighbour has filled the site, none of which is sought here, and nor is any barrier.", "known_errors": ["Our check against measurements, mostly quoted ones, had only lone atoms in pure metals, with no halogen and only two on a lattice site. It added the interstitials' zero-point energies. For the deepest H's energy against the enthalpy of solution in the bulk, in 14 cases (H), rev-vdW-DF2 was off by a mean 0.11 eV (24% of their mean size), and by 21% in the changes between them, which met our mark. The first figure is 42% in RPBE, 52% in BEEF-vdW and 23% in r²SCAN+rVV10. For the face's state against the deepest, beside the enthalpy of segregation, in 15 cases (C, S, Si and H), rev-vdW-DF2 was off by a mean 0.29 eV (23% of their mean size), and by 56% in the changes between them, which missed our mark. The first figure is 25% in RPBE, 25% in BEEF-vdW and 30% in r²SCAN+rVV10. Those on a lattice site were off by 0.70 eV (50%) and 0.75 eV (79%), against measurements that we had marked beforehand as weak.", "In random samples, the differences between a case's states and tops moved by a mean 0.01 eV (1% of their mean size) and at most 0.10 eV, in 174 cases, with two more k-points each way in rev-vdW-DF2. Lone atoms' formation energies then moved by a mean 0.01 eV (1% of their mean size) and at most 0.14 eV, in 171 cases. The Bader charges' grid wasn't tested.", "Our DFT code, a second code with its own datasets, differed on the energies between states and tops by a mean 0.02 eV (1% of their mean size) and at most 0.14 eV, in 122 cases, and in r²SCAN+rVV10 by a mean 0.02 eV (1% of their mean size) and at most 0.15 eV, in 122 cases. It didn't repeat the formation energies.", "On lattice sites, a larger slab moved those differences in rev-vdW-DF2 by a mean 0.11 eV (13% of their mean size) and at most 0.53 eV, in 18 cases, and the formation energies by a mean 0.09 eV (5% of their mean size) and at most 0.59 eV, in 20 cases.", "Between the atoms, a larger slab moved those differences in rev-vdW-DF2 by a mean 0.08 eV (4% of their mean size) and at most 0.37 eV, in 9 cases, and the formation energies by a mean 0.05 eV (4% of their mean size) and at most 0.20 eV, in 9 cases.", "With three times the starts, on the same potential, 1 of 119 states and 1 of 15 tops were new or over 0.05 eV lower."], "sites": [{"site_under_the_outermost_atoms_Å": 0.0, "the_guest_lies": "in the site", "formation_energy_eV": {"rev-vdW-DF2": 1.76, "RPBE": 1.68, "BEEF-vdW": 1.66, "r²SCAN+rVV10": 2.02, "range": "0.36 eV, 20% of their mean size", "signs": "agree"}, "energy_over_that_at_3.2_Å_eV": {"rev-vdW-DF2": 0.38, "RPBE": 0.26, "BEEF-vdW": 0.17, "r²SCAN+rVV10": 0.51, "range": "0.34 eV, 103% of their mean size", "signs": "agree"}, "in_rev-vdW-DF2": {"move_off_the_site_Å": 0.13, "height_over_the_clean_face's_outermost_atoms_Å": 0.12, "nearest_neighbours_Å": {"Mo": [2.55, 2.7, 2.7, 2.74, 2.74, 2.83]}, "bader_charge_e": -0.32, "largest_move_of_a_film_atom_Å": 0.12, "it_and_its_neighbours_Å": "Cu 0.00 0.00 0.12; Mo 0.73 -0.52 -2.27; Mo 2.06 1.57 -0.63; Mo -0.79 -2.47 -0.63; Mo -0.74 2.03 -1.57; Mo -2.16 0.02 -1.57; Mo 2.23 -1.58 -0.63"}}, {"site_under_the_outermost_atoms_Å": 3.2, "the_guest_lies": "in the site", "formation_energy_eV": {"rev-vdW-DF2": 1.38, "RPBE": 1.43, "BEEF-vdW": 1.49, "r²SCAN+rVV10": 1.51, "range": "0.13 eV, 9% of their mean size", "signs": "agree"}, "in_rev-vdW-DF2": {"move_off_the_site_Å": 0.01, "height_over_the_clean_face's_outermost_atoms_Å": -3.23, "nearest_neighbours_Å": {"Mo": [2.64, 2.71, 2.71, 2.73, 2.73, 2.73, 2.73, 2.76, 2.76, 2.76, 2.76, 2.77]}, "bader_charge_e": -0.41, "largest_move_of_a_film_atom_Å": 0.03, "it_and_its_neighbours_Å": "Cu 0.00 0.00 -3.23; Mo -2.04 1.44 -2.38; Mo 2.11 0.01 -1.53; Mo 0.70 -1.99 -1.53; Mo 2.11 -1.49 -4.10; Mo 0.71 -0.50 -5.82; Mo -0.72 -2.49 -4.10; Mo 2.11 1.51 -4.10; Mo -2.13 0.01 -4.98; Mo -0.72 2.01 -4.98; Mo 0.61 2.55 -2.37; Mo -2.20 -1.43 -2.37; Mo -0.63 0.45 -0.57"}}], "run_times": ["rev-vdW-DF2 single points on a crystal at several volumes in VASP, 3 runs (1 to 8 atoms): 395 to 710 s each on 16 vCPUs (AMD EPYC).", "RPBE single points on a crystal at several volumes in VASP, 3 runs (1 to 8 atoms): 23 to 120 s each on 16 vCPUs (AMD EPYC).", "BEEF-vdW single points on a crystal at several volumes in VASP, 3 runs (1 to 8 atoms): 333 to 517 s each on 16 vCPUs (AMD EPYC, Intel Xeon).", "r²SCAN+rVV10 single points on a crystal at several volumes in VASP, 3 runs (1 to 8 atoms): 81 to 455 s each on 16 vCPUs (AMD EPYC).", "a search with the learned potential PET-MAD, 3 runs (52 atoms): 41 to 72 s each on 16 vCPUs (AMD EPYC).", "rev-vdW-DF2 relaxation of a slab in VASP, with the learned potential PET-MAD choosing the steps, 4 runs (52 atoms): 652 to 1,158 s each on 16 vCPUs (AMD EPYC).", "rev-vdW-DF2 single point on a slab in VASP, with Bader's charges by critic2, 3 runs (52 atoms): 709 to 880 s each on 16 vCPUs (AMD EPYC).", "RPBE, BEEF-vdW and r²SCAN+rVV10 single points on a slab in VASP, 3 runs (52 atoms): 2,187 to 3,469 s each on 16 vCPUs (AMD EPYC).", "rev-vdW-DF2 test for spin in VASP, 3 runs (52 atoms): 1,137 to 2,293 s each on 16 vCPUs (AMD EPYC)."]}